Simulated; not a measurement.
{"material": "Ca in Ag", "family": "solutes and stacking faults in silver and gold", "design": {"metal": "Ag", "solute": "Ca"}, "subject": "A solute's effect on the intrinsic stacking fault of an fcc metal", "method": "The DFT code: r²SCAN with PAW at 420 eV and Gaussian smearing of 0.2 eV, extrapolated to none. Periodic stacks of six close-packed layers of four atoms, with and without an intrinsic fault, have their atoms relaxed in a fixed cell, on a mesh of 15×15×5 k-points, or 17×17×6 in Cu. A solute's volume comes from the stress in a cube of 108 atoms, which the learned potential PET-OMat relaxes first. It has 6×6×6 k-points, or 3×3×3 where a solute off centre leaves too little symmetry, which moved three solutes' volumes by 0.3 to 0.8 Å³. Solutes from Ti to Co, Nb to Ru and Ta to Os are given a starting spin. If PET-OMat finds that a rattle lowers any stack with the solute, all four start from its rattled minima. Those stacks, and the ones with spin in Ag or Au, have 11×11×4 k-points, or 13×13×5 in Cu.", "check_against_measurements": {"summary": "Six pure metals' faults were compared with the medians of electron microscopy's values (among them Cockayne 1971, Stobbs 1971, Jenkins 1972, Carter 1977, Mills 1989 and Balk 2001), and the ratio between two of them was about 30% off. Five solutes' slopes were 1.6 mJ/m² off for each at.%, against 2.7 for predicting no change: Sn in Ag (Ruff 1967), and in Cu, where ours were all steeper, Al (Carter 1977 and others), Mn (Phil. Mag. A 56, 161, 1987), Zn (Howie 1961) and Ge (J. Phys. Soc. Japan 18 Suppl. II, 118, 1963), the last two being single alloys of 8 to 10 at.% that we set against other studies' pure Cu. A sixth, Mg in Al (Kritzinger 1967), whose measured change is within its own error, was missed by 36. Those slopes took the pure metal as the zero. After tests in thicker stacks the third layer replaced it, and the same five are then 0.95 mJ/m² off, which is no fresh test. Differences between solutes were tested only within Cu, while nothing checks a solute in Au or the added volume.", "properties": {"slope of the stacking-fault energy": {"bar": "missed, with an error of 1.6 mJ/m² on five solutes in Cu and Ag, which is just at the bar and beats the 2.7 of predicting no change, though counting an imprecise measurement in Al would make both about 15, and the slope's zero has since been changed", "least_change_taken_as_resolved": "2.4 mJ/m² per at.%"}}}, "limits": "All is at 0 K. The solute takes the place of a metal atom and lies at random, so it doesn't gather at the fault, and whether it would dissolve or precipitate isn't tested. Each solute has six images of itself two bond lengths away in its layer, with their spins parallel. The third layer is the slope's zero, which leaves out whatever the solute does from afar, as by swelling the lattice. For six solutes in Cu, five of them picked since their third layer lay far from the pure metal's value, stacks of twelve layers gave slopes within 1.0 mJ/m² of these with their own farthest layer as the zero, and within 2.6 with the pure metal as the zero. All four slopes that were checked in Cu were 0.4 to 1.2 mJ/m² too negative, so the sign of a slope smaller than that is unsure. A solute with spin starts from one state in each cell, and no lower one is sought. In the DFT code, another start lowered the unrelaxed stack with the solute beside the fault by 0.04 to 0.06 eV for Ti in Ag, by 0.02 for V in Au, and by under 0.01 for six other pairs. There 0.01 eV is 0.4 mJ/m² in the slope, so the sign of Ti's in Ag is unsure.", "values": [{"property": "volume that one dissolved atom adds", "value": 10.426, "unit": "Å³"}, {"property": "stacking-fault energy of the pure metal", "value": 18.212, "unit": "mJ/m²"}, {"property": "slope of the stacking-fault energy", "value": -1.372, "unit": "mJ/m² per at.%"}], "report": "Ag is fcc here, with a = 4.105 Å and a bulk modulus of 102 GPa.\nIn the grain, Ca (in place of one Ag, 12 neighbours at 2.98 Å and the next at 4.08) changes the volume by +10.43 Å³, or +60% of one Ag atom's. The learned potential PET-OMat relaxed that cell, and r²SCAN's forces on it were too small to ask for a further step.\nAt 0 K, the intrinsic stacking fault of pure Ag costs 18.2 mJ/m². With Ca as a quarter of the first, second or third layer from the fault, it costs 5.6, 14.8 or 18.7. In so thin a stack the solute's images can shift all three alike, so the third is taken as the zero. A random solution has the first two's differences from it on both sides of the fault, so each at.% changes the fault's energy by -1.37 mJ/m².", "cells": [{"cell": "clean grain", "dft_version": "0.2.0", "k_mesh": [6, 6, 6], "energy_eV": -821225.5032094361, "stress_GPa": [[0.0319, -0.0, 0.0], [-0.0, 0.0319, -0.0], [0.0, -0.0, 0.0319]], "total_site_moment_bohr_magnetons": 0.0, "start_made_by": "the ideal lattice", "start_angstrom": {"symbols": ["Ag", "Ag", "Ag", "Ag", "Ag", "Ag", "Ag", "Ag", "Ag", "Ag", "Ag", "Ag", "Ag", "Ag", "Ag", "Ag", "Ag", "Ag", "Ag", "Ag", "Ag", "Ag", "Ag", "Ag", "Ag", "Ag", "Ag", "Ag", "Ag", "Ag", "Ag", "Ag", "Ag", "Ag", "Ag", "Ag", "Ag", "Ag", "Ag", "Ag", "Ag", "Ag", "Ag", "Ag", "Ag", "Ag", "Ag", "Ag", "Ag", "Ag", "Ag", "Ag", "Ag", "Ag", "Ag", "Ag", "Ag", "Ag", "Ag", "Ag", "Ag", "Ag", "Ag", "Ag", "Ag", "Ag", "Ag", "Ag", "Ag", "Ag", "Ag", "Ag", "Ag", "Ag", "Ag", "Ag", "Ag", "Ag", "Ag", "Ag", "Ag", "Ag", "Ag", "Ag", "Ag", "Ag", "Ag", "Ag", "Ag", "Ag", "Ag", "Ag", "Ag", "Ag", "Ag", "Ag", "Ag", "Ag", "Ag", "Ag", "Ag", "Ag", "Ag", "Ag", "Ag", "Ag", "Ag", "Ag"], "cell": [[12.3144, 0.0, 0.0], [0.0, 12.3144, 0.0], [0.0, 0.0, 12.3144]], "positions": [[0.0, 0.0, 0.0], [0.0, 2.0524, 2.0524], [2.0524, 0.0, 2.0524], [2.0524, 2.0524, 0.0], [0.0, 0.0, 4.1048], [0.0, 2.0524, 6.1572], [2.0524, 0.0, 6.1572], [2.0524, 2.0524, 4.1048], [0.0, 0.0, 8.2096], [0.0, 2.0524, 10.262], [2.0524, 0.0, 10.262], [2.0524, 2.0524, 8.2096], [0.0, 4.1048, 0.0], [0.0, 6.1572, 2.0524], [2.0524, 4.1048, 2.0524], [2.0524, 6.1572, 0.0], [0.0, 4.1048, 4.1048], [0.0, 6.1572, 6.1572], [2.0524, 4.1048, 6.1572], [2.0524, 6.1572, 4.1048], [0.0, 4.1048, 8.2096], [0.0, 6.1572, 10.262], [2.0524, 4.1048, 10.262], [2.0524, 6.1572, 8.2096], [0.0, 8.2096, 0.0], [0.0, 10.262, 2.0524], [2.0524, 8.2096, 2.0524], [2.0524, 10.262, 0.0], [0.0, 8.2096, 4.1048], [0.0, 10.262, 6.1572], [2.0524, 8.2096, 6.1572], [2.0524, 10.262, 4.1048], [0.0, 8.2096, 8.2096], [0.0, 10.262, 10.262], [2.0524, 8.2096, 10.262], [2.0524, 10.262, 8.2096], [4.1048, 0.0, 0.0], [4.1048, 2.0524, 2.0524], [6.1572, 0.0, 2.0524], [6.1572, 2.0524, 0.0], [4.1048, 0.0, 4.1048], [4.1048, 2.0524, 6.1572], [6.1572, 0.0, 6.1572], [6.1572, 2.0524, 4.1048], [4.1048, 0.0, 8.2096], [4.1048, 2.0524, 10.262], [6.1572, 0.0, 10.262], [6.1572, 2.0524, 8.2096], [4.1048, 4.1048, 0.0], [4.1048, 6.1572, 2.0524], [6.1572, 4.1048, 2.0524], [6.1572, 6.1572, 0.0], [4.1048, 4.1048, 4.1048], [4.1048, 6.1572, 6.1572], [6.1572, 4.1048, 6.1572], [6.1572, 6.1572, 4.1048], [4.1048, 4.1048, 8.2096], [4.1048, 6.1572, 10.262], [6.1572, 4.1048, 10.262], [6.1572, 6.1572, 8.2096], [4.1048, 8.2096, 0.0], [4.1048, 10.262, 2.0524], [6.1572, 8.2096, 2.0524], [6.1572, 10.262, 0.0], [4.1048, 8.2096, 4.1048], [4.1048, 10.262, 6.1572], [6.1572, 8.2096, 6.1572], [6.1572, 10.262, 4.1048], [4.1048, 8.2096, 8.2096], [4.1048, 10.262, 10.262], [6.1572, 8.2096, 10.262], [6.1572, 10.262, 8.2096], [8.2096, 0.0, 0.0], [8.2096, 2.0524, 2.0524], [10.262, 0.0, 2.0524], [10.262, 2.0524, 0.0], [8.2096, 0.0, 4.1048], [8.2096, 2.0524, 6.1572], [10.262, 0.0, 6.1572], [10.262, 2.0524, 4.1048], [8.2096, 0.0, 8.2096], [8.2096, 2.0524, 10.262], [10.262, 0.0, 10.262], [10.262, 2.0524, 8.2096], [8.2096, 4.1048, 0.0], [8.2096, 6.1572, 2.0524], [10.262, 4.1048, 2.0524], [10.262, 6.1572, 0.0], [8.2096, 4.1048, 4.1048], [8.2096, 6.1572, 6.1572], [10.262, 4.1048, 6.1572], [10.262, 6.1572, 4.1048], [8.2096, 4.1048, 8.2096], [8.2096, 6.1572, 10.262], [10.262, 4.1048, 10.262], [10.262, 6.1572, 8.2096], [8.2096, 8.2096, 0.0], [8.2096, 10.262, 2.0524], [10.262, 8.2096, 2.0524], [10.262, 10.262, 0.0], [8.2096, 8.2096, 4.1048], [8.2096, 10.262, 6.1572], [10.262, 8.2096, 6.1572], [10.262, 10.262, 4.1048], [8.2096, 8.2096, 8.2096], [8.2096, 10.262, 10.262], [10.262, 8.2096, 10.262], [10.262, 10.262, 8.2096]]}, "relaxed_by_dft_angstrom": {"symbols": ["Ag", "Ag", "Ag", "Ag", "Ag", "Ag", "Ag", "Ag", "Ag", "Ag", "Ag", "Ag", "Ag", "Ag", "Ag", "Ag", "Ag", "Ag", "Ag", "Ag", "Ag", "Ag", "Ag", "Ag", "Ag", "Ag", "Ag", "Ag", "Ag", "Ag", "Ag", "Ag", "Ag", "Ag", "Ag", "Ag", "Ag", "Ag", "Ag", "Ag", "Ag", "Ag", "Ag", "Ag", "Ag", "Ag", "Ag", "Ag", "Ag", "Ag", "Ag", "Ag", "Ag", "Ag", "Ag", "Ag", "Ag", "Ag", "Ag", "Ag", "Ag", "Ag", "Ag", "Ag", "Ag", "Ag", "Ag", "Ag", "Ag", "Ag", "Ag", "Ag", "Ag", "Ag", "Ag", "Ag", "Ag", "Ag", "Ag", "Ag", "Ag", "Ag", "Ag", "Ag", "Ag", "Ag", "Ag", "Ag", "Ag", "Ag", "Ag", "Ag", "Ag", "Ag", "Ag", "Ag", "Ag", "Ag", "Ag", "Ag", "Ag", "Ag", "Ag", "Ag", "Ag", "Ag", "Ag", "Ag"], "cell": [[12.3144, 0.0, 0.0], [0.0, 12.3144, 0.0], [0.0, 0.0, 12.3144]], "positions": [[0.0, 0.0, 0.0], [0.0, 2.0524, 2.0524], [2.0524, 0.0, 2.0524], [2.0524, 2.0524, 0.0], [0.0, 0.0, 4.1048], [0.0, 2.0524, 6.1572], [2.0524, 0.0, 6.1572], [2.0524, 2.0524, 4.1048], [0.0, 0.0, 8.2096], [0.0, 2.0524, 10.262], [2.0524, 0.0, 10.262], [2.0524, 2.0524, 8.2096], [0.0, 4.1048, 0.0], [0.0, 6.1572, 2.0524], [2.0524, 4.1048, 2.0524], [2.0524, 6.1572, 0.0], [0.0, 4.1048, 4.1048], [0.0, 6.1572, 6.1572], [2.0524, 4.1048, 6.1572], [2.0524, 6.1572, 4.1048], [0.0, 4.1048, 8.2096], [0.0, 6.1572, 10.262], [2.0524, 4.1048, 10.262], [2.0524, 6.1572, 8.2096], [0.0, 8.2096, 0.0], [0.0, 10.262, 2.0524], [2.0524, 8.2096, 2.0524], [2.0524, 10.262, 0.0], [0.0, 8.2096, 4.1048], [0.0, 10.262, 6.1572], [2.0524, 8.2096, 6.1572], [2.0524, 10.262, 4.1048], [0.0, 8.2096, 8.2096], [0.0, 10.262, 10.262], [2.0524, 8.2096, 10.262], [2.0524, 10.262, 8.2096], [4.1048, 0.0, 0.0], [4.1048, 2.0524, 2.0524], [6.1572, 0.0, 2.0524], [6.1572, 2.0524, 0.0], [4.1048, 0.0, 4.1048], [4.1048, 2.0524, 6.1572], [6.1572, 0.0, 6.1572], [6.1572, 2.0524, 4.1048], [4.1048, 0.0, 8.2096], [4.1048, 2.0524, 10.262], [6.1572, 0.0, 10.262], [6.1572, 2.0524, 8.2096], [4.1048, 4.1048, 0.0], [4.1048, 6.1572, 2.0524], [6.1572, 4.1048, 2.0524], [6.1572, 6.1572, 0.0], [4.1048, 4.1048, 4.1048], [4.1048, 6.1572, 6.1572], [6.1572, 4.1048, 6.1572], [6.1572, 6.1572, 4.1048], [4.1048, 4.1048, 8.2096], [4.1048, 6.1572, 10.262], [6.1572, 4.1048, 10.262], [6.1572, 6.1572, 8.2096], [4.1048, 8.2096, 0.0], [4.1048, 10.262, 2.0524], [6.1572, 8.2096, 2.0524], [6.1572, 10.262, 0.0], [4.1048, 8.2096, 4.1048], [4.1048, 10.262, 6.1572], [6.1572, 8.2096, 6.1572], [6.1572, 10.262, 4.1048], [4.1048, 8.2096, 8.2096], [4.1048, 10.262, 10.262], [6.1572, 8.2096, 10.262], [6.1572, 10.262, 8.2096], [8.2096, 0.0, 0.0], [8.2096, 2.0524, 2.0524], [10.262, 0.0, 2.0524], [10.262, 2.0524, 0.0], [8.2096, 0.0, 4.1048], [8.2096, 2.0524, 6.1572], [10.262, 0.0, 6.1572], [10.262, 2.0524, 4.1048], [8.2096, 0.0, 8.2096], [8.2096, 2.0524, 10.262], [10.262, 0.0, 10.262], [10.262, 2.0524, 8.2096], [8.2096, 4.1048, 0.0], [8.2096, 6.1572, 2.0524], [10.262, 4.1048, 2.0524], [10.262, 6.1572, 0.0], [8.2096, 4.1048, 4.1048], [8.2096, 6.1572, 6.1572], [10.262, 4.1048, 6.1572], [10.262, 6.1572, 4.1048], [8.2096, 4.1048, 8.2096], [8.2096, 6.1572, 10.262], [10.262, 4.1048, 10.262], [10.262, 6.1572, 8.2096], [8.2096, 8.2096, 0.0], [8.2096, 10.262, 2.0524], [10.262, 8.2096, 2.0524], [10.262, 10.262, 0.0], [8.2096, 8.2096, 4.1048], [8.2096, 10.262, 6.1572], [10.262, 8.2096, 6.1572], [10.262, 10.262, 4.1048], [8.2096, 8.2096, 8.2096], [8.2096, 10.262, 10.262], [10.262, 8.2096, 10.262], [10.262, 10.262, 8.2096]]}}, {"cell": "grain with one Ca", "site": "in place of one Ag, 12 neighbours at 2.98 Å and the next at 4.08", "energy_from_the_grain_eV": 0.0, "k_mesh": [6, 6, 6], "energy_eV": -815443.6847738969, "stress_GPa": [[-0.5387, 0.0, 0.0], [0.0, -0.5387, 0.0], [0.0, 0.0, -0.5387]], "total_site_moment_bohr_magnetons": 0.0, "start_made_by": "relaxation in the learned potential PET-OMat", "start_angstrom": {"symbols": ["Ca", "Ag", "Ag", "Ag", "Ag", "Ag", "Ag", "Ag", "Ag", "Ag", "Ag", "Ag", "Ag", "Ag", "Ag", "Ag", "Ag", "Ag", "Ag", "Ag", "Ag", "Ag", "Ag", "Ag", "Ag", "Ag", "Ag", "Ag", "Ag", "Ag", "Ag", "Ag", "Ag", "Ag", "Ag", "Ag", "Ag", "Ag", "Ag", "Ag", "Ag", "Ag", "Ag", "Ag", "Ag", "Ag", "Ag", "Ag", "Ag", "Ag", "Ag", "Ag", "Ag", "Ag", "Ag", "Ag", "Ag", "Ag", "Ag", "Ag", "Ag", "Ag", "Ag", "Ag", "Ag", "Ag", "Ag", "Ag", "Ag", "Ag", "Ag", "Ag", "Ag", "Ag", "Ag", "Ag", "Ag", "Ag", "Ag", "Ag", "Ag", "Ag", "Ag", "Ag", "Ag", "Ag", "Ag", "Ag", "Ag", "Ag", "Ag", "Ag", "Ag", "Ag", "Ag", "Ag", "Ag", "Ag", "Ag", "Ag", "Ag", "Ag", "Ag", "Ag", "Ag", "Ag", "Ag", "Ag"], "cell": [[12.3144, 0.0, 0.0], [0.0, 12.3144, 0.0], [0.0, 0.0, 12.3144]], "positions": [[0.001141, 0.002503, 0.005775], [0.001141, 2.111571, 2.114843], [2.110209, 0.002503, 2.114843], [2.110209, 2.111571, 0.005775], [0.001141, 0.002503, 4.08675], [0.001141, 2.048505, 6.162975], [2.047143, 0.002503, 6.162975], [2.061418, 2.06278, 4.124042], [0.001141, 0.002503, 8.2392], [0.001141, 2.111571, 10.211107], [2.110209, 0.002503, 10.211107], [2.061418, 2.06278, 8.201908], [0.001141, 4.083478, 0.005775], [0.001141, 6.159703, 2.051777], [2.061418, 4.12077, 2.066052], [2.047143, 6.159703, 0.005775], [0.001141, 4.133116, 4.136388], [0.001141, 6.159703, 6.162975], [2.059056, 4.109747, 6.162975], [2.059056, 6.159703, 4.113019], [0.001141, 4.133116, 8.189562], [0.001141, 6.159703, 10.274174], [2.061418, 4.12077, 10.259899], [2.059056, 6.159703, 8.212931], [0.001141, 8.235928, 0.005775], [0.001141, 10.207835, 2.114843], [2.061418, 8.198636, 2.066052], [2.110209, 10.207835, 0.005775], [0.001141, 8.18629, 4.136388], [0.001141, 10.270902, 6.162975], [2.059056, 8.209659, 6.162975], [2.061418, 10.256627, 4.124042], [0.001141, 8.18629, 8.189562], [0.001141, 10.207835, 10.211107], [2.061418, 8.198636, 10.259899], [2.061418, 10.256627, 8.201908], [4.082116, 0.002503, 0.005775], [4.119408, 2.06278, 2.066052], [6.158341, 0.002503, 2.051777], [6.158341, 2.048505, 0.005775], [4.131755, 0.002503, 4.136388], [4.108386, 2.060417, 6.162975], [6.158341, 0.002503, 6.162975], [6.158341, 2.060417, 4.113019], [4.131755, 0.002503, 8.189562], [4.119408, 2.06278, 10.259899], [6.158341, 0.002503, 10.274174], [6.158341, 2.060417, 8.212931], [4.131755, 4.133116, 0.005775], [4.108386, 6.159703, 2.063689], [6.158341, 4.109747, 2.063689], [6.158341, 6.159703, 0.005775], [4.10862, 4.109982, 4.113254], [4.10856, 6.159703, 6.162975], [6.158341, 4.109922, 6.162975], [6.158341, 6.159703, 4.113194], [4.10862, 4.109982, 8.212696], [4.108386, 6.159703, 10.262261], [6.158341, 4.109747, 10.262261], [6.158341, 6.159703, 8.212756], [4.131755, 8.18629, 0.005775], [4.119408, 10.256627, 2.066052], [6.158341, 8.209659, 2.063689], [6.158341, 10.270902, 0.005775], [4.10862, 8.209424, 4.113254], [4.108386, 10.258989, 6.162975], [6.158341, 8.209484, 6.162975], [6.158341, 10.258989, 4.113019], [4.10862, 8.209424, 8.212696], [4.119408, 10.256627, 10.259899], [6.158341, 8.209659, 10.262261], [6.158341, 10.258989, 8.212931], [8.234567, 0.002503, 0.005775], [8.197275, 2.06278, 2.066052], [10.206473, 0.002503, 2.114843], [10.206473, 2.111571, 0.005775], [8.184928, 0.002503, 4.136388], [8.208297, 2.060417, 6.162975], [10.26954, 0.002503, 6.162975], [10.255265, 2.06278, 4.124042], [8.184928, 0.002503, 8.189562], [8.197275, 2.06278, 10.259899], [10.206473, 0.002503, 10.211107], [10.255265, 2.06278, 8.201908], [8.184928, 4.133116, 0.005775], [8.208297, 6.159703, 2.063689], [10.255265, 4.12077, 2.066052], [10.26954, 6.159703, 0.005775], [8.208063, 4.109982, 4.113254], [8.208123, 6.159703, 6.162975], [10.257627, 4.109747, 6.162975], [10.257627, 6.159703, 4.113019], [8.208063, 4.109982, 8.212696], [8.208297, 6.159703, 10.262261], [10.255265, 4.12077, 10.259899], [10.257627, 6.159703, 8.212931], [8.184928, 8.18629, 0.005775], [8.197275, 10.256627, 2.066052], [10.255265, 8.198636, 2.066052], [10.206473, 10.207835, 0.005775], [8.208063, 8.209424, 4.113254], [8.208297, 10.258989, 6.162975], [10.257627, 8.209659, 6.162975], [10.255265, 10.256627, 4.124042], [8.208063, 8.209424, 8.212696], [8.197275, 10.256627, 10.259899], [10.255265, 8.198636, 10.259899], [10.255265, 10.256627, 8.201908]]}, "relaxed_by_dft_angstrom": {"symbols": ["Ca", "Ag", "Ag", "Ag", "Ag", "Ag", "Ag", "Ag", "Ag", "Ag", "Ag", "Ag", "Ag", "Ag", "Ag", "Ag", "Ag", "Ag", "Ag", "Ag", "Ag", "Ag", "Ag", "Ag", "Ag", "Ag", "Ag", "Ag", "Ag", "Ag", "Ag", "Ag", "Ag", "Ag", "Ag", "Ag", "Ag", "Ag", "Ag", "Ag", "Ag", "Ag", "Ag", "Ag", "Ag", "Ag", "Ag", "Ag", "Ag", "Ag", "Ag", "Ag", "Ag", "Ag", "Ag", "Ag", "Ag", "Ag", "Ag", "Ag", "Ag", "Ag", "Ag", "Ag", "Ag", "Ag", "Ag", "Ag", "Ag", "Ag", "Ag", "Ag", "Ag", "Ag", "Ag", "Ag", "Ag", "Ag", "Ag", "Ag", "Ag", "Ag", "Ag", "Ag", "Ag", "Ag", "Ag", "Ag", "Ag", "Ag", "Ag", "Ag", "Ag", "Ag", "Ag", "Ag", "Ag", "Ag", "Ag", "Ag", "Ag", "Ag", "Ag", "Ag", "Ag", "Ag", "Ag", "Ag"], "cell": [[12.3144, 0.0, 0.0], [0.0, 12.3144, 0.0], [0.0, 0.0, 12.3144]], "positions": [[0.001141, 0.002503, 0.005775], [0.001141, 2.111571, 2.114843], [2.110209, 0.002503, 2.114843], [2.110209, 2.111571, 0.005775], [0.001141, 0.002503, 4.08675], [0.001141, 2.048505, 6.162975], [2.047143, 0.002503, 6.162975], [2.061418, 2.06278, 4.124042], [0.001141, 0.002503, 8.2392], [0.001141, 2.111571, 10.211107], [2.110209, 0.002503, 10.211107], [2.061418, 2.06278, 8.201908], [0.001141, 4.083478, 0.005775], [0.001141, 6.159703, 2.051777], [2.061418, 4.12077, 2.066052], [2.047143, 6.159703, 0.005775], [0.001141, 4.133116, 4.136388], [0.001141, 6.159703, 6.162975], [2.059055, 4.109747, 6.162975], [2.059055, 6.159703, 4.113019], [0.001141, 4.133116, 8.189562], [0.001141, 6.159703, 10.274174], [2.061418, 4.12077, 10.259899], [2.059055, 6.159703, 8.212931], [0.001141, 8.235928, 0.005775], [0.001141, 10.207835, 2.114843], [2.061418, 8.198636, 2.066052], [2.110209, 10.207835, 0.005775], [0.001141, 8.18629, 4.136388], [0.001141, 10.270902, 6.162975], [2.059055, 8.209659, 6.162975], [2.061418, 10.256627, 4.124042], [0.001141, 8.18629, 8.189562], [0.001141, 10.207835, 10.211107], [2.061418, 8.198636, 10.259899], [2.061418, 10.256627, 8.201908], [4.082116, 0.002503, 0.005775], [4.119408, 2.06278, 2.066052], [6.158341, 0.002503, 2.051777], [6.158341, 2.048505, 0.005775], [4.131754, 0.002503, 4.136388], [4.108385, 2.060417, 6.162975], [6.158341, 0.002503, 6.162975], [6.158341, 2.060417, 4.113019], [4.131754, 0.002503, 8.189562], [4.119408, 2.06278, 10.259899], [6.158341, 0.002503, 10.274174], [6.158341, 2.060417, 8.212931], [4.131754, 4.133116, 0.005775], [4.108385, 6.159703, 2.063689], [6.158341, 4.109747, 2.063689], [6.158341, 6.159703, 0.005775], [4.10862, 4.109982, 4.113254], [4.10856, 6.159703, 6.162975], [6.158341, 4.109922, 6.162975], [6.158341, 6.159703, 4.113194], [4.10862, 4.109982, 8.212696], [4.108385, 6.159703, 10.262261], [6.158341, 4.109747, 10.262261], [6.158341, 6.159703, 8.212756], [4.131754, 8.18629, 0.005775], [4.119408, 10.256627, 2.066052], [6.158341, 8.209659, 2.063689], [6.158341, 10.270902, 0.005775], [4.10862, 8.209424, 4.113254], [4.108385, 10.258989, 6.162975], [6.158341, 8.209484, 6.162975], [6.158341, 10.258989, 4.113019], [4.10862, 8.209424, 8.212696], [4.119408, 10.256627, 10.259899], [6.158341, 8.209659, 10.262261], [6.158341, 10.258989, 8.212931], [8.234566, 0.002503, 0.005775], [8.197274, 2.06278, 2.066052], [10.206473, 0.002503, 2.114843], [10.206473, 2.111571, 0.005775], [8.184928, 0.002503, 4.136388], [8.208297, 2.060417, 6.162975], [10.26954, 0.002503, 6.162975], [10.255265, 2.06278, 4.124042], [8.184928, 0.002503, 8.189562], [8.197274, 2.06278, 10.259899], [10.206473, 0.002503, 10.211107], [10.255265, 2.06278, 8.201908], [8.184928, 4.133116, 0.005775], [8.208297, 6.159703, 2.063689], [10.255265, 4.12077, 2.066052], [10.26954, 6.159703, 0.005775], [8.208062, 4.109982, 4.113254], [8.208122, 6.159703, 6.162975], [10.257627, 4.109747, 6.162975], [10.257627, 6.159703, 4.113019], [8.208062, 4.109982, 8.212696], [8.208297, 6.159703, 10.262261], [10.255265, 4.12077, 10.259899], [10.257627, 6.159703, 8.212931], [8.184928, 8.18629, 0.005775], [8.197274, 10.256627, 2.066052], [10.255265, 8.198636, 2.066052], [10.206473, 10.207835, 0.005775], [8.208062, 8.209424, 4.113254], [8.208297, 10.258989, 6.162975], [10.257627, 8.209659, 6.162975], [10.255265, 10.256627, 4.124042], [8.208062, 8.209424, 8.212696], [8.197274, 10.256627, 10.259899], [10.255265, 8.198636, 10.259899], [10.255265, 10.256627, 8.201908]]}}, {"cell": "close-packed stack, pure, with no fault", "dft_version": "0.2.0", "k_mesh": [15, 15, 5], "energy_eV": -182494.56517566176, "stress_GPa": [[0.1023, 0.0, 0.0], [0.0, 0.1023, 0.0], [0.0, 0.0, -0.0302]], "total_site_moment_bohr_magnetons": 0.0, "start_made_by": "the ideal lattice", "start_angstrom": {"symbols": ["Ag", "Ag", "Ag", "Ag", "Ag", "Ag", "Ag", "Ag", "Ag", "Ag", "Ag", "Ag", "Ag", "Ag", "Ag", "Ag", "Ag", "Ag", "Ag", "Ag", "Ag", "Ag", "Ag", "Ag"], "cell": [[5.805347, -0.0, 0.0], [2.902673, 5.027578, 0.0], [0.0, 0.0, 14.220137]], "positions": [[0.0, 0.0, 0.0], [1.451337, 2.513789, 0.0], [2.902673, -0.0, 0.0], [4.35401, 2.513789, 0.0], [1.451337, 0.83793, 2.370023], [2.902673, 3.351718, 2.370023], [4.35401, 0.83793, 2.370023], [5.805347, 3.351718, 2.370023], [2.902673, 1.675859, 4.740046], [4.35401, 4.189648, 4.740046], [5.805347, 1.675859, 4.740046], [7.256683, 4.189648, 4.740046], [4.35401, 2.513789, 7.110069], [2.902673, 0.0, 7.110069], [1.451337, 2.513789, 7.110069], [-0.0, 0.0, 7.110069], [5.805347, 3.351718, 9.480091], [4.35401, 0.83793, 9.480091], [2.902673, 3.351718, 9.480091], [1.451337, 0.83793, 9.480091], [7.256683, 4.189648, 11.850114], [5.805347, 1.675859, 11.850114], [4.35401, 4.189648, 11.850114], [2.902673, 1.675859, 11.850114]]}, "relaxed_by_dft_angstrom": {"symbols": ["Ag", "Ag", "Ag", "Ag", "Ag", "Ag", "Ag", "Ag", "Ag", "Ag", "Ag", "Ag", "Ag", "Ag", "Ag", "Ag", "Ag", "Ag", "Ag", "Ag", "Ag", "Ag", "Ag", "Ag"], "cell": [[5.805347, 0.0, 0.0], [2.902673, 5.027578, 0.0], [0.0, 0.0, 14.220137]], "positions": [[-0.0, -0.0, 0.0], [1.451336, 2.513789, 0.0], [2.902674, -0.0, 0.0], [4.35401, 2.513789, 0.0], [1.451337, 0.837929, 2.370023], [2.902673, 3.351718, 2.370023], [4.35401, 0.837929, 2.370023], [5.805347, 3.351718, 2.370023], [2.902673, 1.675859, 4.740046], [4.35401, 4.189648, 4.740046], [5.805347, 1.675859, 4.740046], [7.256683, 4.189648, 4.740046], [4.35401, 2.513789, 7.110069], [2.902674, -0.0, 7.110069], [1.451336, 2.513789, 7.110069], [-0.0, -0.0, 7.110069], [5.805347, 3.351718, 9.480091], [4.35401, 0.837929, 9.480091], [2.902673, 3.351718, 9.480091], [1.451337, 0.837929, 9.480091], [7.256683, 4.189648, 11.850114], [5.805347, 1.675859, 11.850114], [4.35401, 4.189648, 11.850114], [2.902673, 1.675859, 11.850114]]}}, {"cell": "close-packed stack, pure, with a fault", "dft_version": "0.2.0", "k_mesh": [15, 15, 5], "energy_eV": -182494.53199913597, "stress_GPa": [[0.1084, -0.0008, 0.0215], [-0.0008, 0.1075, -0.0124], [0.0215, -0.0124, -0.2204]], "total_site_moment_bohr_magnetons": 0.0, "start_made_by": "the ideal lattice", "start_angstrom": {"symbols": ["Ag", "Ag", "Ag", "Ag", "Ag", "Ag", "Ag", "Ag", "Ag", "Ag", "Ag", "Ag", "Ag", "Ag", "Ag", "Ag", "Ag", "Ag", "Ag", "Ag", "Ag", "Ag", "Ag", "Ag"], "cell": [[5.805347, -0.0, 0.0], [2.902673, 5.027578, 0.0], [-1.451337, 0.83793, 14.220137]], "positions": [[0.0, 0.0, 0.0], [1.451337, 2.513789, 0.0], [2.902673, -0.0, 0.0], [4.35401, 2.513789, 0.0], [1.451337, 0.83793, 2.370023], [2.902673, 3.351718, 2.370023], [4.35401, 0.83793, 2.370023], [5.805347, 3.351718, 2.370023], [2.902673, 1.675859, 4.740046], [4.35401, 4.189648, 4.740046], [5.805347, 1.675859, 4.740046], [7.256683, 4.189648, 4.740046], [4.35401, 2.513789, 7.110069], [5.805347, 5.027578, 7.110069], [1.451337, 2.513789, 7.110069], [2.902673, 5.027578, 7.110069], [5.805347, 3.351718, 9.480091], [4.35401, 0.83793, 9.480091], [2.902673, 3.351718, 9.480091], [1.451337, 0.83793, 9.480091], [1.451337, 4.189648, 11.850114], [0.0, 1.675859, 11.850114], [4.35401, 4.189648, 11.850114], [2.902673, 1.675859, 11.850114]]}, "relaxed_by_dft_angstrom": {"symbols": ["Ag", "Ag", "Ag", "Ag", "Ag", "Ag", "Ag", "Ag", "Ag", "Ag", "Ag", "Ag", "Ag", "Ag", "Ag", "Ag", "Ag", "Ag", "Ag", "Ag", "Ag", "Ag", "Ag", "Ag"], "cell": [[5.805347, 0.0, 0.0], [2.902673, 5.027578, 0.0], [-1.451337, 0.83793, 14.220137]], "positions": [[-0.00011, 6.3e-05, 0.003446], [1.451227, 2.513852, 0.003446], [2.902564, 6.3e-05, 0.003446], [4.3539, 2.513852, 0.003446], [1.451288, 0.837958, 2.375123], [2.902624, 3.351747, 2.375123], [4.353961, 0.837958, 2.375123], [5.805298, 3.351747, 2.375123], [2.902654, 1.67587, 4.741737], [4.353991, 4.189659, 4.741737], [5.805328, 1.67587, 4.741737], [7.256664, 4.189659, 4.741737], [4.354029, 2.513778, 7.108378], [5.805366, 5.027567, 7.108378], [1.451356, 2.513778, 7.108378], [2.902692, 5.027567, 7.108378], [5.805396, 3.35169, 9.474992], [4.354059, 0.837901, 9.474992], [2.902722, 3.35169, 9.474992], [1.451386, 0.837901, 9.474992], [1.451446, 4.189585, 11.846668], [0.00011, 1.675796, 11.846668], [4.35412, 4.189585, 11.846668], [2.902783, 1.675796, 11.846668]]}}, {"cell": "close-packed stack, one Ca, with no fault", "k_mesh": [15, 15, 5], "energy_eV": -176712.59523622773, "stress_GPa": [[0.1243, -0.0, 0.0], [-0.0, 0.1243, -0.0], [0.0, -0.0, 0.0348]], "total_site_moment_bohr_magnetons": 0.0, "start_made_by": "the ideal lattice", "start_angstrom": {"symbols": ["Ca", "Ag", "Ag", "Ag", "Ag", "Ag", "Ag", "Ag", "Ag", "Ag", "Ag", "Ag", "Ag", "Ag", "Ag", "Ag", "Ag", "Ag", "Ag", "Ag", "Ag", "Ag", "Ag", "Ag"], "cell": [[5.85343, 0.0, 0.0], [2.926715, 5.069219, 0.0], [0.0, 0.0, 14.337917]], "positions": [[0.0, 0.0, 0.0], [1.463357, 2.53461, 0.0], [2.926715, 0.0, 0.0], [4.390072, 2.53461, 0.0], [1.463357, 0.84487, 2.389653], [2.926715, 3.379479, 2.389653], [4.390072, 0.84487, 2.389653], [5.85343, 3.379479, 2.389653], [2.926715, 1.68974, 4.779306], [4.390072, 4.224349, 4.779306], [5.85343, 1.68974, 4.779306], [7.316787, 4.224349, 4.779306], [4.390072, 2.53461, 7.168958], [2.926715, 0.0, 7.168958], [1.463357, 2.53461, 7.168958], [-0.0, 0.0, 7.168958], [5.85343, 3.379479, 9.558611], [4.390072, 0.84487, 9.558611], [2.926715, 3.379479, 9.558611], [1.463357, 0.84487, 9.558611], [7.316787, 4.224349, 11.948264], [5.85343, 1.68974, 11.948264], [4.390072, 4.224349, 11.948264], [2.926715, 1.68974, 11.948264]]}, "relaxed_by_dft_angstrom": {"symbols": ["Ca", "Ag", "Ag", "Ag", "Ag", "Ag", "Ag", "Ag", "Ag", "Ag", "Ag", "Ag", "Ag", "Ag", "Ag", "Ag", "Ag", "Ag", "Ag", "Ag", "Ag", "Ag", "Ag", "Ag"], "cell": [[5.85343, 0.0, 0.0], [2.926715, 5.069219, 0.0], [0.0, 0.0, 14.337917]], "positions": [[-0.0, 0.0, -0.0], [1.463357, 2.53461, -0.0], [2.926715, 0.0, -0.0], [4.390072, 2.53461, -0.0], [1.485879, 0.857873, 2.480747], [2.926715, 3.353473, 2.480747], [4.36755, 0.857873, 2.480747], [5.85343, 3.379479, 2.363892], [2.926715, 1.68974, 4.857167], [4.397676, 4.219959, 4.801412], [5.85343, 1.69852, 4.801412], [7.309183, 4.219959, 4.801412], [4.390072, 2.53461, 7.168958], [2.926715, 0.0, 7.168958], [1.463357, 2.53461, 7.168958], [-0.0, 0.0, 7.168958], [5.85343, 3.379479, 9.48075], [4.382468, 0.84926, 9.536505], [2.926715, 3.370699, 9.536505], [1.470961, 0.84926, 9.536505], [7.294265, 4.211346, 11.85717], [5.85343, 1.715746, 11.85717], [4.412594, 4.211346, 11.85717], [2.926715, 1.68974, 11.974025]]}}, {"cell": "close-packed stack, one Ca in layer 1 from a fault", "k_mesh": [15, 15, 5], "energy_eV": -176712.5849521087, "stress_GPa": [[0.0967, 0.0237, 0.018], [0.0237, 0.1241, -0.0104], [0.018, -0.0104, -0.017]], "total_site_moment_bohr_magnetons": 0.0, "start_made_by": "the ideal lattice", "start_angstrom": {"symbols": ["Ca", "Ag", "Ag", "Ag", "Ag", "Ag", "Ag", "Ag", "Ag", "Ag", "Ag", "Ag", "Ag", "Ag", "Ag", "Ag", "Ag", "Ag", "Ag", "Ag", "Ag", "Ag", "Ag", "Ag"], "cell": [[5.85343, 0.0, 0.0], [2.926715, 5.069219, 0.0], [-1.463357, 0.84487, 14.337917]], "positions": [[0.0, 0.0, 0.0], [1.463357, 2.53461, 0.0], [2.926715, 0.0, 0.0], [4.390072, 2.53461, 0.0], [1.463357, 0.84487, 2.389653], [2.926715, 3.379479, 2.389653], [4.390072, 0.84487, 2.389653], [5.85343, 3.379479, 2.389653], [2.926715, 1.68974, 4.779306], [4.390072, 4.224349, 4.779306], [5.85343, 1.68974, 4.779306], [7.316787, 4.224349, 4.779306], [4.390072, 2.53461, 7.168958], [5.85343, 5.069219, 7.168958], [1.463357, 2.53461, 7.168958], [2.926715, 5.069219, 7.168958], [5.85343, 3.379479, 9.558611], [4.390072, 0.84487, 9.558611], [2.926715, 3.379479, 9.558611], [1.463357, 0.84487, 9.558611], [1.463357, 4.224349, 11.948264], [0.0, 1.68974, 11.948264], [4.390072, 4.224349, 11.948264], [2.926715, 1.68974, 11.948264]]}, "relaxed_by_dft_angstrom": {"symbols": ["Ca", "Ag", "Ag", "Ag", "Ag", "Ag", "Ag", "Ag", "Ag", "Ag", "Ag", "Ag", "Ag", "Ag", "Ag", "Ag", "Ag", "Ag", "Ag", "Ag", "Ag", "Ag", "Ag", "Ag"], "cell": [[5.85343, 0.0, 0.0], [2.926715, 5.069219, 0.0], [-1.463357, 0.84487, 14.337917]], "positions": [[-0.002437, 0.001407, -0.000209], [1.480054, 2.524969, 0.001655], [2.925055, 0.019884, 0.003187], [4.372022, 2.526104, 0.003187], [1.486955, 0.856658, 2.484614], [2.928305, 3.353148, 2.484614], [4.368718, 0.857199, 2.487794], [5.85439, 3.378925, 2.353284], [2.925544, 1.690416, 4.86606], [4.399546, 4.218879, 4.801048], [5.855103, 1.701111, 4.798552], [7.307776, 4.217214, 4.798552], [4.396757, 2.53541, 7.170624], [5.856079, 5.06303, 7.170624], [1.457099, 2.538223, 7.177476], [2.924215, 5.070662, 7.154824], [5.842004, 3.386076, 9.522656], [4.389933, 0.844951, 9.529898], [2.936863, 3.386384, 9.513132], [1.462452, 0.832629, 9.513132], [1.464838, 4.199175, 11.856589], [0.022542, 1.701045, 11.856589], [4.390257, 4.224243, 11.975455], [2.903944, 1.702887, 11.855831]]}}, {"cell": "close-packed stack, one Ca in layer 2 from a fault", "k_mesh": [15, 15, 5], "energy_eV": -176712.5678560371, "stress_GPa": [[0.1023, 0.0248, 0.0147], [0.0248, 0.1309, -0.0085], [0.0147, -0.0085, -0.051]], "total_site_moment_bohr_magnetons": 0.0, "start_made_by": "the ideal lattice", "start_angstrom": {"symbols": ["Ag", "Ag", "Ag", "Ag", "Ca", "Ag", "Ag", "Ag", "Ag", "Ag", "Ag", "Ag", "Ag", "Ag", "Ag", "Ag", "Ag", "Ag", "Ag", "Ag", "Ag", "Ag", "Ag", "Ag"], "cell": [[5.85343, 0.0, 0.0], [2.926715, 5.069219, 0.0], [-1.463357, 0.84487, 14.337917]], "positions": [[0.0, 0.0, 0.0], [1.463357, 2.53461, 0.0], [2.926715, 0.0, 0.0], [4.390072, 2.53461, 0.0], [1.463357, 0.84487, 2.389653], [2.926715, 3.379479, 2.389653], [4.390072, 0.84487, 2.389653], [5.85343, 3.379479, 2.389653], [2.926715, 1.68974, 4.779306], [4.390072, 4.224349, 4.779306], [5.85343, 1.68974, 4.779306], [7.316787, 4.224349, 4.779306], [4.390072, 2.53461, 7.168958], [5.85343, 5.069219, 7.168958], [1.463357, 2.53461, 7.168958], [2.926715, 5.069219, 7.168958], [5.85343, 3.379479, 9.558611], [4.390072, 0.84487, 9.558611], [2.926715, 3.379479, 9.558611], [1.463357, 0.84487, 9.558611], [1.463357, 4.224349, 11.948264], [0.0, 1.68974, 11.948264], [4.390072, 4.224349, 11.948264], [2.926715, 1.68974, 11.948264]]}, "relaxed_by_dft_angstrom": {"symbols": ["Ag", "Ag", "Ag", "Ag", "Ca", "Ag", "Ag", "Ag", "Ag", "Ag", "Ag", "Ag", "Ag", "Ag", "Ag", "Ag", "Ag", "Ag", "Ag", "Ag", "Ag", "Ag", "Ag", "Ag"], "cell": [[5.85343, 0.0, 0.0], [2.926715, 5.069219, 0.0], [-1.463357, 0.84487, 14.337917]], "positions": [[-0.025478, -0.011653, -0.081816], [1.46071, 2.5625, -0.081816], [2.948067, -0.012328, -0.086173], [4.389278, 2.535068, 0.018288], [1.464222, 0.84437, 2.391716], [2.928171, 3.378639, 2.394361], [4.39055, 0.846064, 2.393262], [5.852634, 3.378468, 2.393262], [2.95139, 1.701287, 4.870159], [4.39241, 4.197206, 4.870159], [5.831396, 1.702461, 4.870037], [7.316874, 4.224299, 4.755143], [4.390826, 2.534175, 7.249529], [5.86093, 5.064889, 7.194203], [1.463718, 2.54358, 7.184612], [2.919127, 5.064421, 7.184612], [5.859779, 3.379328, 9.56061], [4.393378, 0.839447, 9.56061], [2.920191, 3.383246, 9.550551], [1.459847, 0.846897, 9.546838], [1.473082, 4.218735, 11.911873], [-0.000499, 1.690028, 11.924407], [4.380949, 4.219374, 11.90237], [2.926462, 1.700129, 11.90237]]}}, {"cell": "close-packed stack, one Ca in layer 3 from a fault", "k_mesh": [15, 15, 5], "energy_eV": -176712.56052305317, "stress_GPa": [[0.1058, 0.0224, 0.0113], [0.0224, 0.1316, -0.0065], [0.0113, -0.0065, -0.1009]], "total_site_moment_bohr_magnetons": 0.0, "start_made_by": "the ideal lattice", "start_angstrom": {"symbols": ["Ag", "Ag", "Ag", "Ag", "Ag", "Ag", "Ag", "Ag", "Ca", "Ag", "Ag", "Ag", "Ag", "Ag", "Ag", "Ag", "Ag", "Ag", "Ag", "Ag", "Ag", "Ag", "Ag", "Ag"], "cell": [[5.85343, 0.0, 0.0], [2.926715, 5.069219, 0.0], [-1.463357, 0.84487, 14.337917]], "positions": [[0.0, 0.0, 0.0], [1.463357, 2.53461, 0.0], [2.926715, 0.0, 0.0], [4.390072, 2.53461, 0.0], [1.463357, 0.84487, 2.389653], [2.926715, 3.379479, 2.389653], [4.390072, 0.84487, 2.389653], [5.85343, 3.379479, 2.389653], [2.926715, 1.68974, 4.779306], [4.390072, 4.224349, 4.779306], [5.85343, 1.68974, 4.779306], [7.316787, 4.224349, 4.779306], [4.390072, 2.53461, 7.168958], [5.85343, 5.069219, 7.168958], [1.463357, 2.53461, 7.168958], [2.926715, 5.069219, 7.168958], [5.85343, 3.379479, 9.558611], [4.390072, 0.84487, 9.558611], [2.926715, 3.379479, 9.558611], [1.463357, 0.84487, 9.558611], [1.463357, 4.224349, 11.948264], [0.0, 1.68974, 11.948264], [4.390072, 4.224349, 11.948264], [2.926715, 1.68974, 11.948264]]}, "relaxed_by_dft_angstrom": {"symbols": ["Ag", "Ag", "Ag", "Ag", "Ag", "Ag", "Ag", "Ag", "Ca", "Ag", "Ag", "Ag", "Ag", "Ag", "Ag", "Ag", "Ag", "Ag", "Ag", "Ag", "Ag", "Ag", "Ag", "Ag"], "cell": [[5.85343, 0.0, 0.0], [2.926715, 5.069219, 0.0], [-1.463357, 0.84487, 14.337917]], "positions": [[-0.001774, 0.001024, -0.079573], [1.457382, 2.538059, -0.020178], [2.926545, -0.006648, -0.014668], [4.395744, 2.53808, -0.014668], [1.438396, 0.832734, 2.305193], [2.924744, 3.407164, 2.305193], [4.412253, 0.832064, 2.3045], [5.853299, 3.379555, 2.418798], [2.926012, 1.690146, 4.780965], [4.389702, 4.224563, 4.780224], [5.85281, 1.690002, 4.781252], [7.31625, 4.224755, 4.781252], [4.41449, 2.546895, 7.256615], [5.854999, 5.04193, 7.256615], [1.44081, 2.547627, 7.258307], [2.926817, 5.06916, 7.142793], [5.851839, 3.380398, 9.636126], [4.397696, 0.840468, 9.577532], [2.928552, 3.389068, 9.571887], [1.455973, 0.838484, 9.571887], [1.470725, 4.219017, 11.944709], [0.008302, 1.686026, 11.944709], [4.385447, 4.22702, 11.956836], [2.921, 1.693039, 11.932862]]}}], "run_times": ["r²SCAN equation of state in the DFT code (1 atoms): 14 s on 16 vCPUs (Intel Xeon).", "vibrations with the learned potential PET-OMat (108 atoms): 63 s on 16 vCPUs (Intel Xeon).", "search for sites, and vibrations, with the learned potential PET-OMat (108 atoms): 120 s on 16 vCPUs (AMD EPYC).", "r²SCAN relaxation, 4 runs (24 to 108 atoms): 33 to 417 s each on 16 vCPUs (AMD EPYC, Intel Xeon).", "r²SCAN relaxation, 4 runs (24 atoms): 87 to 493 s each on 60 vCPUs (AMD EPYC, Intel Xeon).", "search for states of lower symmetry with the learned potential PET-OMat (24 atoms): 26 s on 16 vCPUs (AMD EPYC)."]}